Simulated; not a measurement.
{"formula": "AgCdScBr6", "space_group": "P-31c", "property": "refractive index and optical absorption", "method": {"name": "r²SCAN+rVV10 by independent particles, moved to HSE06's gap, without excitons, local fields, phonons or spin–orbit coupling", "program": "dft", "known_error": "In our tests on 54 crystals with direct gaps over 1.2 eV, it missed the refractive index measured below the gap by 3% on average, while Abbe numbers were about a quarter too high, and absorption near the edge was often only half the measured."}, "notes": ["The onsets share the error of HSE06's gap. In our tests on 80 compounds of Cu or Ag, HSE06 missed the measured gap by 0.35 eV on average, and was usually too narrow.", "The remaining notes are on the crystal's structure and ground state.", "r²SCAN+rVV10 puts Cu's and Ag's filled d levels too high, so such a compound's gap is typically 1 to 2 eV too narrow, and can close."], "values": {"refractive_index_at_long_wavelengths": 2.07, "electronic_permittivity": 4.27, "refractive_index_at_589_nm": 2.15, "refractive_index_at_589_nm_by_polarisation": {"across c": 2.15, "along c": 2.14}, "birefringence_at_long_wavelengths": 0.014, "birefringence_at_589_nm": 0.015, "abbe_number": 17, "onset_of_direct_absorption_at_1_per_μm_eV": 3.68, "onset_above_band_gap_eV": 0.12, "onset_of_direct_absorption_at_10_per_μm_eV": 3.92, "direct_absorption_at_589_nm_per_μm": 0, "efficiency_of_an_ideal_solar_cell_0.5_μm_thick_by_direct_absorption_percent": 0.6}, "structure": {"cell": {"a": 6.82, "c": 12.528}, "sites": [["Ag", "2b", 0, 0, 0], ["Cd", "2c", "1/3", "2/3", 0.25], ["Sc", "2d", "2/3", "1/3", 0.25], ["Br", "12i", 0.0128, 0.3546, 0.6266]], "relaxed_in": "r²SCAN+rVV10", "starting_structure": "a calculated one from the Alexandria database"}, "ground_state": {"method": "r²SCAN+rVV10", "program": "dft", "energy_above_hull_meV_per_atom": 29, "magnetic_order": "none"}, "notes_on_the_results": {"notes": ["Every transition is moved up by 0.83 eV, which makes the least direct gap 3.60 eV, as in HSE06. The band gap in HSE06 is 3.56 eV, and without phonons nothing is absorbed between the two.", "The transition across r²SCAN+rVV10's least direct gap, at Γ, is forbidden or nearly so: its Kane energy 2|p|²/m is under 0.01 eV. The first transition at that point whose mean Kane energy is 1 eV or more lies 0.43 eV higher.", "The polarisations' onsets lie close together: their spread, from where one reaches 1 per μm to where all do, is 0.03 eV.", "Up to 11 eV, the mean ε₂, smoothed by 0.1 eV, has peaks of 3.8 at 4.7 eV, 4.1 at 5.4 eV, 4.2 at 7.8 eV and 4.1 at 8.7 eV."]}, "run_times": {"this_property": ["HSE06 single point with band energies (18 atoms, 32 k-points, bands at 4 k-points): 54 s on 16 vCPUs (Intel Xeon).", "r²SCAN+rVV10 single point with independent-particle optics (18 atoms, 48 k-points, 192 bands, k·p interpolation between the k-points): 2.1 min on 4 vCPUs (Intel Xeon).", "r²SCAN+rVV10 single point with independent-particle optics (18 atoms, 48 k-points, 1 k-point for the optics, 49 empty bands): 53 s on 4 vCPUs (Intel Xeon).", "Together these used 26 vCPU-minutes."]}}